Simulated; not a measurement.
{"formula": "ScMg3Zr3", "space_group": "P6_3/m", "property": "optical response and colour of a metal", "method": {"name": "r²SCAN", "program": "dft", "known_error": "In our tests on 21 metals, its reflectance near 633 nm missed the measured one by 4 percentage points in the median, but by 19 to 28 in copper, TiN and AuAl₂, and in an earlier test by 38 in VN."}, "notes": ["The spectrum is that of independent particles, without local fields or spin–orbit coupling. The free electrons' damping isn't calculated, but taken as 0.1 eV. The transitions between bands are smeared by 0.1 eV, and their lifetimes, which would smooth peaks and dips, are left out.", "A reflectance is a flat surface's at normal incidence, and the colour is that of its mirror reflection in daylight. They and ε are means over polarisations. The film is free-standing and has that mean ε, and the sunlight is AM1.5G. The sphere is far smaller than the wavelength, and a value for a range is a mean over photon energy. The dip is the lowest clear local minimum from 390 to 750 nm, and its place is only rough.", "The lowest plasmon is taken as the first energy at which ε₁ rises through zero with an ε₂ under 2, or under 5 if that zero is sharp. The strongest peak of energy loss can lie far higher. Over 8 eV ε₁ often grazes zero, so the plasmon can be many eV wide, and another zero could have counted. Its energy hasn't been tested against measurement."], "values": {"unscreened_plasma_energy_of_free_electrons_eV": 2.12, "least_unscreened_plasma_energy_over_polarisations_eV": 1.86, "polarisation_of_plasmon_and_onset": "along c", "lowest_plasmon_eV": 13.21, "interband_onset_eV": null, "reflectance_percent": {"450 nm": 59, "550 nm": 57, "633 nm": 58, "650 nm": 57}, "permittivity_at_633_nm": {"ε1": -0.47, "ε2": 26}, "dip_in_reflectance": {"wavelength_nm": 690, "reflectance_percent": 56}, "interband_ε2": {"0.5 eV": 49, "0.75 eV": 51, "1 eV": 42, "1.25 eV": 33, "1.5 eV": 30, "2 eV": 25, "3 eV": 15, "5 eV": 4.3}, "plasmonic_quality_−ε1/ε2_at_633_nm": 0.02, "colour_CIELAB": {"L*": 81, "a*": 1, "b*": -1, "C*": 2}, "sunlight_absorbed_by_an_opaque_piece_percent": 40, "daylight_through_a_10_nm_film_percent": 20, "width_of_hyperbolic_range_eV": 0.0, "absorption_of_a_small_sphere_in_water_um2_per_um3": {"400 to 700 nm": 13, "700 to 1350 nm": 4.5}, "mean_interband_ε2_from_800_to_2500_nm": 41}, "structure": {"cell": {"a": 8.56, "c": 5.033}, "sites": [["Sc", "2c", "1/3", "2/3", 0.25], ["Mg", "6h", 0.0483, 0.2382, 0.25], ["Zr", "6h", 0.475, 0.3739, 0.25]], "relaxed_in": "r²SCAN", "starting_structure": "a calculated one from the Alexandria database"}, "ground_state": {"method": "r²SCAN", "program": "dft", "energy_above_hull_meV_per_atom": 75, "magnetic_order": "none"}, "notes_on_the_results": {"notes": ["The free electrons' plasma energy is 2.12 eV (1.9 across c and 2.6 along c). The plasmon is given for light polarised along c, where the crystal conducts best. That polarisation's ε₁ first rises through zero at 0.61 eV, but with an ε₂ of 51 that is too damped to count as a plasmon. The lowest zero that is sharp, or has little loss, is the plasmon at 13.21 eV.", "For light polarised along c, the ε₂ of the transitions between bands is already over 1 at 0.3 eV, the lowest energy that is looked at, so no onset is given. A clear window, in which it stays under 1 just above the plasmon, is looked for only where the plasmon lies under 5 eV.", "At 633 nm, by axis, ε is 1.1 + 24i across c and −3.5 + 30i along c. Depending on the polarisation, it reflects 56% across c and 62% along c, a contrast of 6 points.", "The absorption of a small sphere of it in water has no strong, clear peak between 0.5 and 5 eV, but rises to 120 μm² per μm³ by 5 eV. The sphere's plasmon needs ε₁ near −3.5 and a small ε₂.", "From 1.15 eV to 2.04 eV, ε₁ is negative for one polarisation and positive for another, and that is the widest of several such stretches. But to count as hyperbolic it has to be larger in size than ε₂ in both, and no such range is 0.05 eV wide. Within that stretch it comes nearest at 1.43 eV, where ε is 4.0 + 29i across c and −4.7 + 35i along c."]}, "run_times": {"this_property": ["r²SCAN single point with independent-particle optics (14 atoms, 225 k-points, 208 bands, k·p interpolation between the k-points): 1.8 min on 4 vCPUs (AMD EPYC)."]}}